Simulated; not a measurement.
{"formula": "CaAu3", "space_group": "P6_3/mmc", "property": "plasma frequency and Fermi velocity", "method": {"name": "r²SCAN", "program": "The DFT code and BoltzTraP2 26.3.1", "known_error": "In our tests on 28 metals, its plasma frequencies missed the measured ones by 13% in the median and were mostly too high, most of all in the magnets Fe and FeSn, at 1.7 and 2.6 times the measured."}, "notes": ["BoltzTraP2 interpolated the bands from 1729 irreducible k-points. The sums over the Fermi surface are at 300 K, without spin–orbit coupling. The plasma frequency is Drude's, unscreened. All electrons are taken to have one mean free path λ, which isn't calculated. Correlations that make electrons heavier are left out."], "values": {"plasma_frequency_eV": 6.07, "rms_fermi_velocity_1e5_m_per_s": 9.27, "resistivity_times_mean_free_path_1e-16_ohm_m2": 13.2, "lowest_plasma_frequency_eV": 6.04, "highest_plasma_frequency_eV": 6.12, "resistivity_times_mean_free_path_along_best_axis_1e-16_ohm_m2": 13.0, "resistivity_times_mean_free_path_along_worst_axis_1e-16_ohm_m2": 13.3}, "structure": {"cell": {"a": 6.051, "c": 4.987}, "sites": [["Ca", "2c", "1/3", "2/3", 0.25], ["Au", "6h", 0.8379, 0.6758, 0.25]], "relaxed_in": "r²SCAN", "starting_structure": "a calculated one from the Alexandria database"}, "ground_state": {"method": "r²SCAN", "program": "dft", "energy_above_hull_meV_per_atom": 46, "magnetic_order": "none"}, "notes_on_the_results": {"notes": ["The plasma frequency is 6.04 eV in the ab plane and 6.12 along c, with a root mean square of 6.07. On their own k-mesh, these sums have 0.32 states per eV and atom at the Fermi level.", "The resistivity times λ is 13.3 × 10⁻¹⁶ Ω m² in the ab plane and 13.0 along c, with a harmonic mean of 13.2.", "The remaining notes are on the crystal's structure and ground state.", "Another structure of this formula, one built by analogy with a form of YbAu₃, in space group Pmmn, lies 14 meV per atom below the crystal."]}, "run_times": {"this_property": ["r²SCAN single point with band energies, 2 runs (8 atoms, 392 k-points): 17 s (bands at 60 k-points) and 23 s (bands at 112 k-points) on 4 vCPUs (AMD EPYC).", "r²SCAN single point with band energies, 8 runs (8 atoms, 392 k-points): from 10 s (bands at 270 k-points) to 17 s (bands at 320 k-points) on 16 vCPUs (AMD EPYC), summing to 1.9 min.", "BoltzTraP2, band interpolation and Boltzmann transport, 5 runs (8 atoms, 6 bands): from 12 s (112 irreducible k-points) to 51 s (1,729 irreducible k-points) on 4 vCPUs, summing to 1.8 min.", "Together these used 40 vCPU-minutes."]}}